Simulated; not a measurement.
{"formula": "La2Ag3InAl4", "space_group": "P-4m2", "property": "relaxed structure and formation energy", "method": {"name": "r²SCAN", "program": "dft", "known_error": "On alloys and other crystals with few anions or none in our tests, it missed measured formation enthalpies by 0.05 eV per atom and volumes by 1.5% on average. Its competing phases and elements may have used any of our builds. Put on one zero, their energies agreed within 0.13 meV per atom in nine of ten, but about one magnetic run in fifty ended in another state."}, "notes": ["A learned potential took the relaxation's first steps, and DFT finished it. No distortion of lower symmetry was looked for, except any that an order of spins or orbitals brings, so the crystal may be unstable against one.", "The hull is built from a list of measured and predicted phases of these elements, in the same method. Most of those were relaxed by a learned potential and then loosely by DFT, which in a few left the potential's cell as it was.", "In our tests the cohesive energies of 22 transition metals missed by 0.4 eV per atom on average, and a compound carries its elements' errors in proportion.", "The states at the Fermi level are averaged over about 0.1 eV.", "A label such as Ag1 counts that element's sites, in the structure's order.", "Our list of phases has no other structure of this formula, so none was compared."], "values": {"formation_energy_eV_per_atom": -0.43, "energy_above_hull_meV_per_atom": 28, "cohesive_energy_eV_per_atom": 3.75, "band_gap_eV": 0.0, "states_at_fermi_level_per_eV_per_atom": 0.38, "unenhanced_sommerfeld_coefficient_mJ_per_K2_per_mol_of_atoms": 0.91, "density_g_per_cm3": 6.26, "volume_Å3_per_atom": 21.85, "magnetic_order": "none", "dimensions_of_bonding": 3, "is_polar": false, "nearest_neighbours_Å": {"Ag–Al": 2.53, "In–Al": 2.74, "La–Al": 3.38}, "neighbours": {"La": "8 Al (4 at 3.38 and 4 at 3.49 Å), 6 Ag (4 at 3.41 and 2 at 3.59 Å) and 2 In at 3.59 Å", "Ag1": "4 Al at 2.74 Å, 4 In at 3.15 Å and 4 La at 3.59 Å [distorted cuboctahedron]", "Ag2": "5 Al (1 at 2.53 and 4 at 2.62 Å) and 4 La at 3.41 Å", "In": "4 Al at 2.74 Å, 4 Ag at 3.15 Å and 4 La at 3.59 Å [distorted cuboctahedron]", "Al1 and Al2": "4 Ag at 2.62 Å, 4 Al at 3.15 Å and 4 La at 3.49 Å", "Al3": "3 Ag (1 at 2.53 and 2 at 2.74 Å), 2 In at 2.74 Å and 4 La at 3.38 Å"}, "lowest_mixture_of_other_formulas": [{"formula": "LaAg2Al3", "space_group": "P6/mmm", "share_of_atoms": 0.8, "formation_energy_eV_per_atom": -0.414, "structure_is_from": "Alexandria"}, {"formula": "La2AgIn3", "space_group": "P3m1", "share_of_atoms": 0.2, "formation_energy_eV_per_atom": -0.631, "structure_is_from": "our own calculations"}], "energy_above_that_mixture_meV_per_atom": 28}, "structure": {"cell": {"a": 4.457, "c": 10.999}, "sites": [["La", "2g", 0, 0.5, 0.2557], ["Ag", "1a", 0, 0, 0], ["Ag", "2g", 0, 0.5, 0.6253], ["In", "1b", 0.5, 0.5, 0], ["Al", "1c", 0.5, 0.5, 0.5], ["Al", "1d", 0, 0, 0.5], ["Al", "2g", 0, 0.5, 0.8552]], "relaxed_in": "r²SCAN", "before_relaxation": {"source": "a calculated one from the Alexandria database", "space_group": "P-4m2", "cell": {"a": 4.479, "c": 11.022}, "sites": [["La", "2g", 0, 0.5, 0.2563], ["Ag", "1a", 0, 0, 0], ["Ag", "2g", 0, 0.5, 0.6248], ["In", "1b", 0.5, 0.5, 0], ["Al", "1c", 0.5, 0.5, 0.5], ["Al", "1d", 0, 0, 0.5], ["Al", "2g", 0, 0.5, 0.8547]]}}, "notes_on_the_results": {"notes": ["The formation energy is relative to double hcp La, fcc Ag, tetragonal In and fcc Al.", "No lower state came from starting with parallel or opposed spins."]}, "run_times": {"relaxation_and_ground_state": ["The learned potential PET-MAD, first guess at the structure, which DFT may not use (10 atoms): 8 s on 4 vCPUs (Intel Xeon).", "r²SCAN single point, 9 runs: from 10 s (10 atoms, 144 k-points, light settings) to 42 s (20 atoms, 72 k-points, spin-polarised, light settings) on 4 vCPUs (AMD EPYC), summing to 3.4 min.", "r²SCAN single point, 2 runs (20 atoms, 72 k-points, spin-polarised, light settings): 16 to 21 s each on 16 vCPUs (AMD EPYC).", "r²SCAN relaxation, 2 runs (10 atoms): 8 s (196 k-points, 5 steps) and 14 s (384 k-points, 4 steps) on 16 vCPUs (AMD EPYC).", "r²SCAN single point with band energies (10 atoms, 196 k-points, bands at 121 k-points): 13 s on 16 vCPUs (AMD EPYC).", "Together these used 33 vCPU-minutes."]}}